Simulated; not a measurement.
{"fragment": "CH3CH2I", "formula": "C2H5I", "covered_by": "(EtCp)*, 3 in the cell, or 1.9 a nm²", "abbreviations": {"EtCp": "ethylcyclopentadienyl, C7H9"}, "face": "Rh(111)", "about": "Part of a network of reactions for the thermal atomic layer deposition of Rh on itself. The slab was cut from the crystal at rev-vdW-DF2's lattice (a = 3.811 Å), and is 6.6 Å thick, with its lowest 50% of atoms held. In rev-vdW-DF2's tests of this slab with Cl, CO and an adatom, a finer k-mesh than the energies' moved an energy of adsorption by up to 0.01 eV (0.6%), a wider cell (where the site was the same) by 0.04 eV (2.1%), and more held layers by 0.06 eV (3.0%), where the percentages are of those energies' mean size. The clean slab has no moment in rev-vdW-DF2, but r²SCAN+rVV10 has a magnetic state that is 3 meV an atom lower, which isn't used.", "method": "Plane-wave PAW DFT in our DFT code. rev-vdW-DF2 made the structures and vibrations, from starts that learned potentials proposed, and r²SCAN+rVV10, optB88-vdW and RPBE are single points on those structures. optB88-vdW is close kin to rev-vdW-DF2, so their agreement shows little. RPBE has no dispersion, so it binds large fragments too weakly, to the slab and to each other. A star marks what is adsorbed. Energies are electronic, with no zero-point energy unless they say so. PET-MAD ran with D3 dispersion. The slab is Rh100, with its lowest 50 atoms held, in a cell of 1.57 nm² by 25 Å, with a dipole correction. Its k-mesh is 2×2 shifted for structures and 3×3 for energies, which are extrapolated from a Gaussian smearing of 0.2 eV. Each energy had a search for lower electronic states. rev-vdW-DF2's also tested for a magnet, and the other methods have spin only where it found one. In a bond or a structure the slab's atoms are marked (s) and the layer's (l), and z is from the slab's highest atom under the layer alone. Atoms count as bonded within 1.22 times the sum of their covalent radii plus 0.1 Å, and hollows of different stacking aren't told apart. Wavenumbers are with the slab held still, so by the reduced mass the stretch of a bond to one of its atoms is too low, by up to about half where that atom is much the lighter. The layer is held still too, so the stretch of a heavy atom's bond to one of its light atoms can be several times too low. The layer's copies are spectators, and whatever the equation names is added to them. Every structure has that same count, which stay whole on the slab but are arranged anew, and its energy is taken against the layer alone, as its own search arranged it, which needn't be the lowest way. What is added can squeeze the spectators into the rest of a small cell, which can cost more than on a wide face at this coverage. Only a metal atom that is added, bare or in a complex, may bond to spectators, and not if one of its ligands is their like. Any other bond to one counts as another species, and so as another step. Whether such a layer would form, or last at a process's temperature, isn't tested here.", "the_layer_alone_in_rev-vdW-DF2": {"copies_by_their_bonds": {"C to 1 Rh (×5)": 3}}, "known_errors": ["Against 9 binding energies of H, O and small molecules on Ru, Rh and Ir, derived from measurements, the mean absolute error was 0.33 eV (29% of the mean size) in rev-vdW-DF2, 0.49 (43%) in r²SCAN+rVV10, 0.33 (29%) in optB88-vdW and 0.29 (25%) in RPBE. In rev-vdW-DF2, all of them were too strong. RPBE's error is mostly that of NH₃ and two alkanes, which it binds too weakly or not at all. In rev-vdW-DF2, 7 differences between them of over 0.2 eV (0.61 on average) were 25% off, and 100% had the right sign. So rev-vdW-DF2 missed our pass mark (0.2 eV and 25%, with differences under 50% off and 85% right in sign). Trends between faces are barely tested. No measured case had a halogen, a precursor or a large ligand, or was on Mo or a compound.", "That check is of clean faces. Among spectators only two values were checked, water's binding among O on Ru and CO's barrier to burning among O on Rh (with 0.44 of a layer, against the measured 0.5), and the mean absolute error was 0.18 eV (20% of the mean size) in rev-vdW-DF2, 0.33 (37%) in r²SCAN+rVV10, 0.18 (21%) in optB88-vdW and 0.27 (30%) in RPBE. These are too few for a pass.", "A lower arrangement may exist. A fragment that is no step's reactant has seldom had such a start.", "Of 161 random states and tops on covered faces, a search twice as long from another seed found one lower by over 0.1 eV for 29 (18%), by 1.12 eV at most, and only a higher one for 25. It found one for 1 of the 2 that had none.", "In 14 random cases with no spin in the narrower cells, VASP's r²SCAN+rVV10 gave the saddles' heights over their two ends within 0.008 eV of this program's on average (1.0% of their mean size), and 0.04 eV at worst."], "search": "The learned potential PET-MAD relaxed 73 starts, and then 32 changes to the lowest. Another learned potential relaxed the lowest again. DFT relaxed 4 of the proposed structures.", "reaction": "CH3CH2I(g) → CH3CH2I*", "its_energy_eV": {"covered": {"rev-vdW-DF2": -1.12, "r²SCAN+rVV10": -1.28, "optB88-vdW": -1.17, "RPBE": -0.11, "range": "1.17 eV, 127% of their mean size (0.16 eV without RPBE)", "signs": "agree"}, "clean": {"rev-vdW-DF2": -1.34, "r²SCAN+rVV10": -1.57, "optB88-vdW": -1.32, "RPBE": -0.32}}, "rise_from_the_clean_face_eV": {"rev-vdW-DF2": 0.21, "r²SCAN+rVV10": 0.29, "optB88-vdW": 0.15, "RPBE": 0.2, "range": "0.14 eV, 66% of their mean size (0.14 eV without RPBE)", "signs": "agree"}, "in_rev-vdW-DF2": {"bonded": "I to 3 Rh", "bonded_on_the_clean_face": "I to 3 Rh", "bonds_to_the_slab_Å": {"I8–Rh(s)": [2.67, 2.68, 3.12]}, "own_bonds_Å": {"C1–H2": 1.1, "C1–H3": 1.1, "C1–H4": 1.11, "C1–C5": 1.5, "C5–H6": 1.1, "C5–H7": 1.1, "C5–I8": 2.29}, "bader_charge_e": 0.13, "bader_charges_e": {"C1": 0.02, "H2": -0.01, "H3": 0.01, "H4": 0.03, "C5": -0.14, "H6": 0.05, "H7": 0.02, "I8": 0.15}, "work_function_eV": {"the_layer_alone": 3.77, "with_it": 3.6}, "wavenumbers_cm-1": "43 51 65 87 97 107 216 239 367 698 893 925 1022 1115 1194 1347 1395 1417 1418 2862 2930 2944 2985 3032", "to_the_nearest_spectators_Å": ["I8–H(l) 3.17", "I8–H(l) 3.40", "I8–H(l) 3.45"], "structure_Å": "C1 0.00 0.00 3.37; H2 0.52 0.71 4.03; H3 0.08 -1.01 3.81; H4 0.52 -0.03 2.39; C5 -1.45 0.36 3.18; H6 -1.99 -0.30 2.49; H7 -2.01 0.52 4.11; I8 -1.65 2.36 2.10; Rh(s) -3.00 2.05 -0.19; Rh(s) -0.27 2.05 -0.18; Rh(s) -1.63 4.41 -0.24; H(l) -0.09 5.10 2.35; H(l) -2.99 5.46 2.40; H(l) -4.85 1.11 2.37"}, "notes": ["Some of the clean face's values are from a cell of another width."], "run_times": ["a search for a fragment's layers with the learned potential PET-MAD (196 atoms): 5,414 s on 16 vCPUs (AMD EPYC).", "anneals by molecular dynamics, and relaxations with a learned potential, and not DFT (148 atoms): 151 s on one shared H100.", "relaxations with a learned potential, and not DFT, 2 runs (148 to 156 atoms): 2 s each on one shared H100.", "rev-vdW-DF2 relaxation of a slab in our DFT code, 8 runs (148 to 156 atoms): 265 to 813 s each on 16 vCPUs (AMD EPYC, Intel Xeon).", "rev-vdW-DF2 single point on a slab in our DFT code, with a search for lower electronic states, 4 runs (148 to 156 atoms): 108 to 1,848 s each on 16 vCPUs (AMD EPYC, Intel Xeon).", "a search for a fragment's poses with the learned potential PET-MAD (108 atoms): 525 s on 16 vCPUs (Intel Xeon).", "a search for a fragment's poses among spectators with the learned potential PET-MAD (156 atoms): 606 s on 16 vCPUs (AMD EPYC).", "r²SCAN+rVV10 single point on a slab in our DFT code, with a search for lower electronic states, 2 runs (148 to 156 atoms): 466 to 562 s each on 16 vCPUs (AMD EPYC, Intel Xeon).", "optB88-vdW single point on a slab in our DFT code, with a search for lower electronic states, 2 runs (148 to 156 atoms): 138 to 185 s each on 16 vCPUs (AMD EPYC).", "RPBE single point on a slab in our DFT code, with a search for lower electronic states, 2 runs (148 to 156 atoms): 125 to 149 s each on 16 vCPUs (AMD EPYC).", "rev-vdW-DF2 force constants of an adsorbate by finite differences in our DFT code, 2 runs (156 atoms): 1,385 to 1,455 s each on 16 vCPUs (AMD EPYC, Intel Xeon)."]}